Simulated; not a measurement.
{"formula": "MgAu4", "space_group": "Imma", "property": "optical response and colour of a metal", "method": {"name": "r²SCAN", "program": "dft", "known_error": "In our tests on 21 metals, its reflectance near 633 nm missed the measured one by 4 percentage points in the median, but by 19 to 28 in copper, TiN and AuAl₂, and in an earlier test by 38 in VN."}, "notes": ["The spectrum is that of independent particles, without local fields or spin–orbit coupling. The free electrons' damping isn't calculated, but taken as 0.1 eV. The transitions between bands are smeared by 0.1 eV, and their lifetimes, which would smooth peaks and dips, are left out.", "A reflectance is a flat surface's at normal incidence, and the colour is that of its mirror reflection in daylight. They and ε are means over polarisations. The film is free-standing and has that mean ε, and the sunlight is AM1.5G. The sphere is far smaller than the wavelength, and a value for a range is a mean over photon energy.", "r²SCAN puts the filled d bands of Au too high, so any transitions from them begin too low, in a true metal by some tenths of an eV.", "The lowest plasmon is taken as the first energy at which ε₁ rises through zero with an ε₂ under 2, or under 5 if that zero is sharp.", "The remaining notes are on the crystal's structure and ground state.", "Another structure of this formula, one from Alexandria in space group I4/m, lies 26 meV per atom below the crystal."], "values": {"unscreened_plasma_energy_of_free_electrons_eV": 6.83, "least_unscreened_plasma_energy_over_polarisations_eV": 6.29, "polarisation_of_plasmon_and_onset": "along a", "lowest_plasmon_eV": null, "interband_onset_eV": null, "reflectance_percent": {"450 nm": 59, "550 nm": 63, "633 nm": 80, "650 nm": 82}, "permittivity_at_633_nm": {"ε1": -14, "ε2": 7.1}, "interband_ε2": {"0.5 eV": 87, "0.75 eV": 54, "1 eV": 39, "1.25 eV": 23, "1.5 eV": 13, "2 eV": 6.4, "3 eV": 7.6, "5 eV": 4.7}, "plasmonic_quality_−ε1/ε2_at_633_nm": 2.0, "colour_CIELAB": {"L*": 85, "a*": 8, "b*": 6, "C*": 10}, "sunlight_absorbed_by_an_opaque_piece_percent": 22, "daylight_through_a_10_nm_film_percent": 39, "width_of_hyperbolic_range_eV": 0.0, "absorption_of_a_small_sphere_in_water_um2_per_um3": {"400 to 700 nm": 24, "700 to 1350 nm": 1.9}, "mean_interband_ε2_from_800_to_2500_nm": 38}, "structure": {"cell": {"a": 4.185, "b": 5.689, "c": 14.899}, "sites": [["Mg", "4e", 0, 0.25, 0.3918], ["Au", "4a", 0, 0, 0], ["Au", "4e", 0, 0.25, 0.5926], ["Au", "8h", 0, 0.002, 0.8106]], "relaxed_in": "r²SCAN", "starting_structure": "a calculated one from the Alexandria database"}, "ground_state": {"method": "r²SCAN", "program": "dft", "energy_above_hull_meV_per_atom": 30, "magnetic_order": "none"}, "notes_on_the_results": {"notes": ["The free electrons' plasma energy is 6.83 eV (7.7 along a, 6.3 along b and 6.4 along c). The plasmon is given for light polarised along a, where the crystal conducts best. That polarisation's ε₁ first rises through zero at 5.85 eV, but with an ε₂ of 3.8 that is too damped to count as a plasmon. With such a loss a zero counts only if its width is under a fifth of its energy, and this one's width is more than that energy. That polarisation has no plasmon up to 22 eV.", "Up to 8 eV, the mean ε₂ of the transitions between bands has a local peak of 9.9 at 2.5 eV. For light polarised along a, the ε₂ of the transitions between bands is already over 1 at 0.3 eV, the lowest energy that is looked at, so no onset is given.", "At 633 nm, depending on the polarisation, it reflects 83% along a, 84% along b and 75% along c, a contrast of 8 points by the unrounded values.", "The absorption of a small sphere of it in water has no strong, clear peak between 0.5 and 5 eV, but rises to 90 μm² per μm³ by 5 eV. The sphere's plasmon needs ε₁ near −3.5 and a small ε₂.", "From 5.86 eV to 7.96 eV, ε₁ is negative for one polarisation and positive for another. But to count as hyperbolic it has to be larger in size than ε₂ in both, and no such range is 0.05 eV wide. Within that stretch it comes nearest at 6.61 eV, where ε is 0.37 + 3.8i along a, −0.34 + 3.6i along b and −0.21 + 3.6i along c."]}, "run_times": {"this_property": ["r²SCAN single point with independent-particle optics (10 atoms, 432 k-points, 141 bands, k·p interpolation between the k-points): 3.6 min on 4 vCPUs (Intel Xeon)."]}}